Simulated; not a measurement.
{"formula": "Ba2FeWO6", "space_group": "Immm", "property": "vacancy", "of": {"defect": "Fe vacancy", "charge": 0}, "method": {"name": "r²SCAN+U (U = 2.5 eV on Fe and 3 eV on W) supercell, relaxed in a fixed cell", "program": "dft", "known_error": ""}, "notes": ["Only the neutral defect was calculated, though in a crystal with a gap a charged one may cost less.", "The values leave out spin–orbit coupling.", "The remaining notes are on the crystal's structure and ground state.", "In our tests on oxides, the gap in r²SCAN with a U missed measured ones by 0.5 eV on average, and was about as often too wide as too narrow.", "r²SCAN+U can choose the wrong magnetic order, or give one to a crystal that really has none.", "With a U, an order of the d orbitals can distort a crystal far more than it really does."], "caution": "Some of these results are doubtful; see the notes after them.", "structure": {"cell": {"a": 5.702, "b": 5.781, "c": 8.25}, "sites": [["Ba", "4i", 0, 0, 0.248], ["Fe", "2b", 0, 0.5, 0.5], ["W", "2d", 0.5, 0, 0.5], ["O", "4j", 0.5, 0, 0.2664], ["O", "8n", 0.2391, 0.2638, 0]], "relaxed_in": "r²SCAN+U (U = 2.5 eV on Fe and 3 eV on W)", "starting_structure": "a measured one from the Crystallography Open Database"}, "values": {"formation_energy_with_its_atom_put_in_its_element_eV": null, "element_as": null, "change_of_net_moment_muB": null}, "ground_state": {"method": "r²SCAN+U", "program": "dft", "energy_above_hull_meV_per_atom": 0, "magnetic_order": "antiferromagnetic"}, "notes_on_the_results": {"notes": ["Those differ slightly, which adds to the error of any difference between the runs, and can by itself fail a check.", "Its energy isn't settled. It changes how the orbitals are filled over 5.8 Å away, so the supercell has left the crystal's state. In a supercell of 60 atoms that repeats every 10.0 Å, the calculation gave 1.93 eV for the vacancy, against Fe's fitted energy. The vacancy is set against the supercell relaxed without it, which lies 0.09 eV under the undistorted crystal. The cell's net moment changed by 6.00 μB. A lone vacancy's energy in this crystal may be very different, so nothing here counts as a value. A learned potential (PET-OMat) gave DFT its first guess. Four further starting structures for DFT had a new bond between two of the vacancy's anions, or one anion moved into the empty site. One of the second kind gave the lowest form. Its lead over the other forms may include the crystal's own gain.", "The remaining notes are on the crystal's structure and ground state.", "The crystal's structure is within 0.1 Å of space group Fm-3m.", "The crystal's relaxation began in space group Fm-3m with 10 atoms in the primitive cell, and didn't keep that symmetry.", "The lowest calculated mixture of competing phases rests on the fitted energy of Fe, with which that metal's compounds are usually off by 0.1 eV for each of its atoms, and seldom by over 0.3. Alloys and other metal-rich compounds of Fe are left out in r²SCAN+U, and one of them might lower the mixture."]}, "run_times": {"this_property": ["The learned potential PET-OMat, relaxations of a supercell with a vacancy (59 atoms, 1 defect position): 60 s on 16 vCPUs (AMD EPYC).", "r²SCAN+U relaxation in a fixed cell, 10 runs (8 k-points, spin-polarised): from 87 s (59 atoms, 9 steps) to 6.4 min (59 atoms, 21 steps) on 16 vCPUs, summing to 40 min.", "r²SCAN+U single point (20 atoms, 24 k-points, spin-polarised): 20 s on 4 vCPUs (AMD EPYC).", "r²SCAN+U single point, 6 runs (spin-polarised): from 12 s (20 atoms, 81 k-points) to 2.5 min (60 atoms, 3×3×3 k-mesh) on 16 vCPUs (AMD EPYC), summing to 7.3 min.", "r²SCAN+U relaxation in a fixed cell, with its SCF unconverged (59 atoms, 8 k-points, spin-polarised, 7 steps): 19 min on 16 vCPUs (Intel Xeon).", "r²SCAN+U relaxation in a fixed cell (59 atoms, 8 k-points, spin-polarised, 8 steps): 34 min on 16 vCPUs (AMD EPYC).", "Together these used 27 vCPU-hours.", "Its runs, timed or not, include those on the perfect crystal, but not any shared ones behind its element's energy."]}}